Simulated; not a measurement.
{"formula": "Ba2MnSi2O7", "space_group": "P-42_1m", "property": "altermagnetism and spin splitting", "method": {"name": "r²SCAN+U (U = 1.7 eV on Mn)", "program": "dft", "known_error": "Its classing of a given order agreed with a second analysis for all 137 antiferromagnets in our tests, and r²SCAN overstated the largest splitting by 40% in the one metal that we set against photoemission (Yang et al., arXiv:2405.12575)."}, "notes": ["These values belong to the calculated collinear order, which may well not be the real one, and another order would have others.", "The splittings leave out spin–orbit coupling, and are between each band and the same band of the other spin at its k-point. Bands are paired in order of energy, which understates a splitting where they cross.", "A mean splitting is over a k-mesh with points where symmetry allows no splitting, which in our tests made it typically 5% too low, and can hide most of a small one.", "The remaining notes are on the crystal's structure and ground state.", "In our tests on oxides of divalent Mn or Ni, the gap in r²SCAN with a U was mostly too narrow, by up to 1.8 eV.", "r²SCAN+U can choose the wrong magnetic order, or give one to a crystal that really has none."], "structure": {"cell": {"a": 8.354, "c": 5.385}, "sites": [["Ba", "4e", 0.1655, 0.6655, 0.4902], ["Mn", "2a", 0, 0, 0], ["Si", "4e", 0.3652, 0.8652, 0.047], ["O", "2c", 0, 0.5, 0.86], ["O", "4e", 0.3603, 0.8603, 0.7492], ["O", "8f", 0.0768, 0.2006, 0.8158]], "relaxed_in": "r²SCAN+U (U = 1.7 eV on Mn)", "starting_structure": "a calculated one from the Open Quantum Materials Database"}, "values": {"is_altermagnet": true, "largest_spin_moment_within_a_sphere_μB": 4.08, "wave_type": "g", "mean_splitting_in_the_top_1_eV_of_filled_states_eV": 0.0, "mean_splitting_in_the_bottom_1_eV_of_empty_states_eV": 0.0, "largest_splitting_in_those_filled_states_eV": 0.003, "is_clearly_below_other_sorts_of_order": false, "best_other_order_less_best_altermagnet_meV_per_magnetic_atom": 0.1}, "measured": ["Measured: ordered moment 4.1 μB (powder, for Mn, neutron diffraction at 0.53 TN)."], "ground_state": {"method": "r²SCAN+U", "program": "dft", "energy_above_hull_meV_per_atom": 0, "magnetic_order": "antiferromagnetic"}, "notes_on_the_results": {"notes": ["In the calculated order, spins are parallel out to 5.39 Å, and opposed in all of the Mn–Mn pairs at 5.91 Å and in all at 7.99 Å. The real crystal's pattern can be another.", "It is an altermagnet, of g-wave type. No translation or inversion takes one spin's atoms to the other's, but a twofold screw rotation does. So the two spins' bands are split, with a sign that changes across four surfaces through Γ. Of the orders that were searched, the best that isn't an altermagnet lies within 0.5 meV per Mn of it, which is too close to rank. That compares the best order of each sort on the structure and k-points of the search's rougher runs, and so leaves out what each gains by relaxing. An order that alternates from cell to cell is no altermagnet. For each of the 5 distinct ways to double the cell, the one that is most like this order was also run, with no atom moved from this order's own relaxed structure. The lowest of those, which alternates across the (001) planes, lies within 0.5 meV per Mn of it, which is too close to rank. The energy that is given for the best other order counts the lowest of the doubled cells too."]}, "run_times": {"this_property": ["r²SCAN+U single point, 6 runs (spin-polarised): from 15 s (24 atoms, 64 k-points) to 32 s (48 atoms, 32 k-points) on 16 vCPUs (AMD EPYC), summing to 2.5 min."]}}